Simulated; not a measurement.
{"material": "amorphous Hf₀.₆Zr₀.₄O₂ on 4H-SiC", "family": "amorphous insulators on GaN and silicon carbide", "design": {"channel": "4H-SiC", "host": "Hf", "guest": "Zr", "share": 0.4, "nitrogen": 0}, "what": "one periodic stack of amorphous Hf₀.₆Zr₀.₄O₂ and 4H-SiC(0001), with two interfaces", "formula": "Hf18Zr12C120H24O72Si120", "method": "Quenched from the melt with the learned potential PET-MAD, and partly relaxed in r²SCAN with the channel's inner planes held. The barriers use this stack's line-up, HSE06 edges for the channel, and dielectric-dependent PBE0 edges for the vibrating glass. The channel is two mirrored halves, whose backs are capped with hydrogen and face each other across a gap.", "check_against_measurements": {"summary": "Barriers for holes were compared with 18 photoemission values from three groups, mostly of simple oxides on GaN. A change of insulator within one group's values was 0.63 eV off, against 1.03 eV for predicting no change, but among the metal oxides alone it was hardly better than predicting no change. Barriers for electrons failed the same check (1.6 eV off, no better than no change), and oxynitrides, the interface's own dipole and the other properties are unchecked.", "properties": {"barrier for holes": {"bar": "missed, with an error in a change of 0.63 eV, where 0.5 was allowed and predicting no change gives 1.03", "least_change_taken_as_resolved": "0.65 eV"}}, "failed": {"barrier for electrons": "an error in a change of 1.63 eV, against a bar of 0.50 and 1.60 for predicting no change"}}, "known_limit": "Against 12 measured cases on GaN and SiC, ten of this method's conduction edges were within about 0.8 eV, as often high as low. MgO's was about 3 eV too low, and that of an oxide of Al and Ti 1.5 eV too high. So a change in the barrier for electrons between insulators was no better than predicting none.", "caveats": ["By our own rule, a cell is partly crystallised if its cations' strongest Bragg peak is over half a perfect crystal's. Glassy ones have 0.15 to 0.4 of it, and some lie between.", "The hybrid's gaps of these glasses can miss those of real films by about 2 eV either way. Silica's is 9.9 eV against a measured 8.9 (Afanas'ev and Stesmans, 2000), and MgO's barriers on GaN are 2.3 eV for holes and 0.1 for electrons, against a measured 1.2 and 2.8 (Supardan and colleagues, 2019)."], "against_photoemission": "This very pair wasn't compared. In the check's HfO₂ on 4H-SiC, the insulator's conduction edge over the channel's valence edge is 0.23 eV above one group's measured value, and the barrier for holes is 0.57 eV above one group's measured value. This design may miss by another amount.", "quench_ps": 13.8, "partly_crystallised": false, "strongest_bragg_peak_of_the_cations": 0.292, "barriers_ev": {"electrons": 0.636, "holes": 2.024}, "r2scan_gap_at_one_k_point_ev": 3.034, "largest_force_left_ev_angstrom": 0.064, "structure_from_learned_potential": {"lattice_angstrom": [[9.228, 5.328, 0.0], [-9.228, 5.328, 0.0], [0.0, 0.0, 43.816]], "sites_fractional": [["Si", 0.9986, 0.5005, 0.6257], ["Si", 0.1629, 0.836, 0.6257], ["Si", 0.0008, 0.0031, 0.6252], ["Si", 0.1684, 0.3369, 0.6256], ["Si", 0.3309, 0.6699, 0.6258], ["Si", 0.333, 0.1718, 0.6257], ["Si", 0.5005, 0.5052, 0.6251], ["Si", 0.6669, 0.8354, 0.6252], ["Si", 0.4982, 0.0009, 0.6259], ["Si", 0.6675, 0.3354, 0.6263], ["Si", 0.8308, 0.6678, 0.6252], ["Si", 0.8338, 0.1678, 0.626], ["C", 0.164, 0.6691, 0.6116], ["C", 0.3325, 0.0031, 0.612], ["C", 0.1678, 0.1699, 0.611], ["C", 0.3332, 0.5043, 0.6111], ["C", 0.4992, 0.8357, 0.6114], ["C", 0.5011, 0.3362, 0.6118], ["C", 0.6663, 0.6695, 0.6108], ["C", 0.8338, 0.0026, 0.6113], ["C", 0.666, 0.1674, 0.6119], ["C", 0.8321, 0.5007, 0.6114], ["C", 0.9981, 0.8348, 0.6111], ["C", 0.9997, 0.3339, 0.6116], ["Si", 0.166, 0.667, 0.5683], ["Si", 0.3332, 0.0006, 0.5683], ["Si", 0.1671, 0.1673, 0.568], ["Si", 0.3332, 0.5009, 0.5681], ["Si", 0.4997, 0.8337, 0.5682], ["Si", 0.5002, 0.3337, 0.5683], ["Si", 0.6665, 0.6671, 0.5679], ["Si", 0.8335, 0.0007, 0.5681], ["Si", 0.6665, 0.1667, 0.5683], ["Si", 0.8329, 0.4999, 0.5682], ["Si", 0.9997, 0.8334, 0.568], ["Si", 0.9999, 0.3332, 0.5683], ["C", 0.1667, 0.5, 0.5537], ["C", 0.3333, 0.8333, 0.5537], ["C", 0.1667, 1.0, 0.5537], ["C", 0.3333, 0.3333, 0.5537], ["C", 0.5, 0.6667, 0.5537], ["C", 0.5, 0.1667, 0.5537], ["C", 0.6667, 0.5, 0.5537], ["C", 0.8333, 0.8333, 0.5537], ["C", 0.6667, 1.0, 0.5537], ["C", 0.8333, 0.3333, 0.5537], ["C", 0.0, 0.6667, 0.5537], ["C", 0.0, 0.1667, 0.5537], ["Si", 0.1667, 0.5, 0.5105], ["Si", 0.3333, 0.8333, 0.5105], ["Si", 0.1667, 1.0, 0.5105], ["Si", 0.3333, 0.3333, 0.5105], ["Si", 0.5, 0.6667, 0.5105], ["Si", 0.5, 0.1667, 0.5105], ["Si", 0.6667, 0.5, 0.5105], ["Si", 0.8333, 0.8333, 0.5105], ["Si", 0.6667, 1.0, 0.5105], ["Si", 0.8333, 0.3333, 0.5105], ["Si", 0.0, 0.6667, 0.5105], ["Si", 0.0, 0.1667, 0.5105], ["C", 0.1667, 0.6667, 0.4961], ["C", 0.3333, 0.0, 0.4961], ["C", 0.1667, 0.1667, 0.4961], ["C", 0.3333, 0.5, 0.4961], ["C", 0.5, 0.8333, 0.4961], ["C", 0.5, 0.3333, 0.4961], ["C", 0.6667, 0.6667, 0.4961], ["C", 0.8333, 0.0, 0.4961], ["C", 0.6667, 0.1667, 0.4961], ["C", 0.8333, 0.5, 0.4961], ["C", 0.0, 0.8333, 0.4961], ["C", 0.0, 0.3333, 0.4961], ["Si", 0.1667, 0.6667, 0.453], ["Si", 0.3333, 0.0, 0.453], ["Si", 0.1667, 0.1667, 0.453], ["Si", 0.3333, 0.5, 0.453], ["Si", 0.5, 0.8333, 0.453], ["Si", 0.5, 0.3333, 0.453], ["Si", 0.6667, 0.6667, 0.453], ["Si", 0.8333, 0.0, 0.453], ["Si", 0.6667, 0.1667, 0.453], ["Si", 0.8333, 0.5, 0.453], ["Si", 0.0, 0.8333, 0.453], ["Si", 0.0, 0.3333, 0.453], ["C", 1.0, 0.5, 0.4388], ["C", 0.1667, 0.8333, 0.4388], ["C", 0.0, 0.0, 0.4388], ["C", 0.1667, 0.3333, 0.4388], ["C", 0.3333, 0.6667, 0.4388], ["C", 0.3333, 0.1667, 0.4388], ["C", 0.5, 0.5, 0.4388], ["C", 0.6667, 0.8333, 0.4388], ["C", 0.5, 1.0, 0.4388], ["C", 0.6667, 0.3333, 0.4388], ["C", 0.8333, 0.6667, 0.4388], ["C", 0.8333, 0.1667, 0.4388], ["Si", 1.0, 0.5, 0.3956], ["Si", 0.1667, 0.8333, 0.3956], ["Si", 0.0, 0.0, 0.3956], ["Si", 0.1667, 0.3333, 0.3956], ["Si", 0.3333, 0.6667, 0.3956], ["Si", 0.3333, 0.1667, 0.3956], ["Si", 0.5, 0.5, 0.3956], ["Si", 0.6667, 0.8333, 0.3956], ["Si", 0.5, 1.0, 0.3956], ["Si", 0.6667, 0.3333, 0.3956], ["Si", 0.8333, 0.6667, 0.3956], ["Si", 0.8333, 0.1667, 0.3956], ["C", 0.1667, 0.6667, 0.3812], ["C", 0.3333, 0.0, 0.3812], ["C", 0.1667, 0.1667, 0.3812], ["C", 0.3333, 0.5, 0.3812], ["C", 0.5, 0.8333, 0.3812], ["C", 0.5, 0.3333, 0.3812], ["C", 0.6667, 0.6667, 0.3812], ["C", 0.8333, 0.0, 0.3812], ["C", 0.6667, 0.1667, 0.3812], ["C", 0.8333, 0.5, 0.3812], ["C", 0.0, 0.8333, 0.3812], ["C", 0.0, 0.3333, 0.3812], ["H", 0.1667, 0.6667, 0.3568], ["H", 0.3333, 0.0, 0.3568], ["H", 0.1667, 0.1667, 0.3568], ["H", 0.3333, 0.5, 0.3568], ["H", 0.5, 0.8333, 0.3568], ["H", 0.5, 0.3333, 0.3568], ["H", 0.6667, 0.6667, 0.3568], ["H", 0.8333, 0.0, 0.3568], ["H", 0.6667, 0.1667, 0.3568], ["H", 0.8333, 0.5, 0.3568], ["H", 0.0, 0.8333, 0.3568], ["H", 0.0, 0.3333, 0.3568], ["Si", 0.0044, 0.5029, 0.9999], ["Si", 0.1691, 0.839, 0.0002], ["Si", 0.0045, 0.0058, 0.9983], ["Si", 0.1662, 0.3352, 0.9989], ["Si", 0.3415, 0.6707, 0.9995], ["Si", 0.3362, 0.1708, 0.0007], ["Si", 0.5058, 0.5023, 0.9978], ["Si", 0.6707, 0.8354, 0.0011], ["Si", 0.5001, 0.0009, 0.0019], ["Si", 0.667, 0.3328, 0.9988], ["Si", 0.8329, 0.6664, 0.0001], ["Si", 0.8312, 0.1646, 0.9994], ["C", 0.1718, 0.6708, 0.0133], ["C", 0.3334, 0.0023, 0.0151], ["C", 0.1684, 0.1707, 0.0141], ["C", 0.3364, 0.5008, 0.0127], ["C", 0.5029, 0.8346, 0.015], ["C", 0.5035, 0.3368, 0.0138], ["C", 0.668, 0.6667, 0.0144], ["C", 0.8374, 0.0025, 0.0141], ["C", 0.6682, 0.1686, 0.0144], ["C", 0.8357, 0.5002, 0.0136], ["C", 0.0003, 0.8359, 0.0134], ["C", 0.9996, 0.334, 0.0135], ["Si", 0.1678, 0.6675, 0.0572], ["Si", 0.3329, 0.0003, 0.0578], ["Si", 0.1667, 0.1675, 0.0572], ["Si", 0.3341, 0.4998, 0.0567], ["Si", 0.5002, 0.8331, 0.0578], ["Si", 0.5008, 0.3344, 0.0571], ["Si", 0.6666, 0.6662, 0.0574], ["Si", 0.8345, 0.0006, 0.0573], ["Si", 0.6673, 0.1675, 0.0574], ["Si", 0.8335, 0.4996, 0.0571], ["Si", 0.9998, 0.8341, 0.0571], ["Si", 0.9997, 0.3332, 0.0571], ["C", 0.1667, 0.5, 0.0717], ["C", 0.3333, 0.8333, 0.0717], ["C", 0.1667, 1.0, 0.0717], ["C", 0.3333, 0.3333, 0.0717], ["C", 0.5, 0.6667, 0.0717], ["C", 0.5, 0.1667, 0.0717], ["C", 0.6667, 0.5, 0.0717], ["C", 0.8333, 0.8333, 0.0717], ["C", 0.6667, 1.0, 0.0717], ["C", 0.8333, 0.3333, 0.0717], ["C", 0.0, 0.6667, 0.0717], ["C", 0.0, 0.1667, 0.0717], ["Si", 0.1667, 0.5, 0.1149], ["Si", 0.3333, 0.8333, 0.1149], ["Si", 0.1667, 1.0, 0.1149], ["Si", 0.3333, 0.3333, 0.1149], ["Si", 0.5, 0.6667, 0.1149], ["Si", 0.5, 0.1667, 0.1149], ["Si", 0.6667, 0.5, 0.1149], ["Si", 0.8333, 0.8333, 0.1149], ["Si", 0.6667, 1.0, 0.1149], ["Si", 0.8333, 0.3333, 0.1149], ["Si", 0.0, 0.6667, 0.1149], ["Si", 0.0, 0.1667, 0.1149], ["C", 0.1667, 0.6667, 0.1293], ["C", 0.3333, 0.0, 0.1293], ["C", 0.1667, 0.1667, 0.1293], ["C", 0.3333, 0.5, 0.1293], ["C", 0.5, 0.8333, 0.1293], ["C", 0.5, 0.3333, 0.1293], ["C", 0.6667, 0.6667, 0.1293], ["C", 0.8333, 0.0, 0.1293], ["C", 0.6667, 0.1667, 0.1293], ["C", 0.8333, 0.5, 0.1293], ["C", 0.0, 0.8333, 0.1293], ["C", 0.0, 0.3333, 0.1293], ["Si", 0.1667, 0.6667, 0.1724], ["Si", 0.3333, 0.0, 0.1724], ["Si", 0.1667, 0.1667, 0.1724], ["Si", 0.3333, 0.5, 0.1724], ["Si", 0.5, 0.8333, 0.1724], ["Si", 0.5, 0.3333, 0.1724], ["Si", 0.6667, 0.6667, 0.1724], ["Si", 0.8333, 0.0, 0.1724], ["Si", 0.6667, 0.1667, 0.1724], ["Si", 0.8333, 0.5, 0.1724], ["Si", 0.0, 0.8333, 0.1724], ["Si", 0.0, 0.3333, 0.1724], ["C", 1.0, 0.5, 0.1866], ["C", 0.1667, 0.8333, 0.1866], ["C", 0.0, 0.0, 0.1866], ["C", 0.1667, 0.3333, 0.1866], ["C", 0.3333, 0.6667, 0.1866], ["C", 0.3333, 0.1667, 0.1866], ["C", 0.5, 0.5, 0.1866], ["C", 0.6667, 0.8333, 0.1866], ["C", 0.5, 1.0, 0.1866], ["C", 0.6667, 0.3333, 0.1866], ["C", 0.8333, 0.6667, 0.1866], ["C", 0.8333, 0.1667, 0.1866], ["Si", 1.0, 0.5, 0.2299], ["Si", 0.1667, 0.8333, 0.2299], ["Si", 0.0, 0.0, 0.2299], ["Si", 0.1667, 0.3333, 0.2299], ["Si", 0.3333, 0.6667, 0.2299], ["Si", 0.3333, 0.1667, 0.2299], ["Si", 0.5, 0.5, 0.2299], ["Si", 0.6667, 0.8333, 0.2299], ["Si", 0.5, 1.0, 0.2299], ["Si", 0.6667, 0.3333, 0.2299], ["Si", 0.8333, 0.6667, 0.2299], ["Si", 0.8333, 0.1667, 0.2299], ["C", 0.1667, 0.6667, 0.2443], ["C", 0.3333, 0.0, 0.2443], ["C", 0.1667, 0.1667, 0.2443], ["C", 0.3333, 0.5, 0.2443], ["C", 0.5, 0.8333, 0.2443], ["C", 0.5, 0.3333, 0.2443], ["C", 0.6667, 0.6667, 0.2443], ["C", 0.8333, 0.0, 0.2443], ["C", 0.6667, 0.1667, 0.2443], ["C", 0.8333, 0.5, 0.2443], ["C", 0.0, 0.8333, 0.2443], ["C", 0.0, 0.3333, 0.2443], ["H", 0.1667, 0.6667, 0.2687], ["H", 0.3333, 0.0, 0.2687], ["H", 0.1667, 0.1667, 0.2687], ["H", 0.3333, 0.5, 0.2687], ["H", 0.5, 0.8333, 0.2687], ["H", 0.5, 0.3333, 0.2687], ["H", 0.6667, 0.6667, 0.2687], ["H", 0.8333, 0.0, 0.2687], ["H", 0.6667, 0.1667, 0.2687], ["H", 0.8333, 0.5, 0.2687], ["H", 0.0, 0.8333, 0.2687], ["H", 0.0, 0.3333, 0.2687], ["Hf", 0.1425, 0.3203, 0.7517], ["O", 0.8221, 0.6636, 0.662], ["O", 0.8197, 0.189, 0.906], ["Zr", 0.2219, 0.1946, 0.8123], ["O", 0.681, 0.6628, 0.907], ["O", 0.8267, 0.1665, 0.6644], ["Zr", 0.8772, 0.0639, 0.8246], ["Zr", 0.3441, 0.3895, 0.6923], ["O", 0.0926, 0.3523, 0.903], ["Hf", 0.1371, 0.0178, 0.696], ["O", 0.6609, 0.3297, 0.9612], ["O", 0.0107, 0.5189, 0.8597], ["O", 0.5246, 0.5111, 0.96], ["O", 0.6316, 0.2583, 0.9028], ["O", 0.7756, 0.9793, 0.7282], ["O", 0.0535, 0.0741, 0.84], ["O", 0.9653, 0.6952, 0.7761], ["O", 0.6818, 0.3333, 0.8487], ["O", 0.3542, 0.2537, 0.8491], ["O", 0.6015, 0.3135, 0.7763], ["Hf", 0.9766, 0.1581, 0.9286], ["O", 0.5138, 0.089, 0.8289], ["O", 0.6686, 0.3262, 0.6643], ["O", 0.3542, 0.6664, 0.9613], ["O", 0.3281, 0.3497, 0.7767], ["Hf", 0.3308, 0.9237, 0.8115], ["Zr", 0.2962, 0.809, 0.6933], ["Zr", 0.5466, 0.7252, 0.9292], ["O", 0.4651, 0.3577, 0.8989], ["Hf", 0.2799, 0.3518, 0.8833], ["O", 0.3124, 0.4945, 0.7269], ["Zr", 0.6179, 0.0899, 0.9292], ["O", 0.4967, 0.999, 0.9654], ["O", 0.8363, 0.9083, 0.7877], ["Hf", 0.8473, 0.816, 0.882], ["O", 0.9458, 0.7445, 0.8479], ["Hf", 0.8554, 0.7432, 0.8061], ["O", 0.0436, 0.8366, 0.904], ["Hf", 0.2172, 0.0316, 0.932], ["O", 0.0256, 0.5213, 0.9616], ["O", 0.4342, 0.8695, 0.7788], ["Hf", 0.9987, 0.5486, 0.7566], ["O", 0.3212, 0.0074, 0.7102], ["Hf", 0.1912, 0.5195, 0.9322], ["O", 0.1658, 0.1977, 0.7187], ["Hf", 0.4647, 0.1706, 0.8693], ["Zr", 0.668, 0.9104, 0.7666], ["O", 0.2007, 0.7072, 0.8255], ["O", 0.8226, 0.1526, 0.9617], ["O", 0.1721, 0.5198, 0.7768], ["O", 0.3358, 0.1813, 0.6644], ["Hf", 0.8274, 0.6681, 0.7064], ["Zr", 0.9935, 0.6717, 0.9354], ["O", 0.7705, 0.8609, 0.8447], ["Zr", 0.0824, 0.4557, 0.8236], ["O", 0.3869, 0.0512, 0.9097], ["O", 0.0218, 0.025, 0.9608], ["Hf", 0.6983, 0.2578, 0.8068], ["Zr", 0.3552, 0.6803, 0.7543], ["O", 0.8315, 0.6522, 0.9625], ["O", 0.9885, 0.486, 0.6629], ["O", 0.8392, 0.5192, 0.9076], ["O", 0.6728, 0.5742, 0.8008], ["O", 0.1704, 0.1647, 0.9083], ["O", 0.887, 0.2533, 0.8413], ["O", 0.6688, 0.8305, 0.9643], ["O", 0.6712, 0.173, 0.7118], ["O", 0.877, 0.9785, 0.9052], ["O", 0.1489, 0.3399, 0.9612], ["O", 0.1825, 0.6875, 0.7295], ["O", 0.9057, 0.4164, 0.7932], ["O", 0.3343, 0.1684, 0.9638], ["O", 0.9927, 0.852, 0.7181], ["O", 0.0486, 0.2189, 0.7915], ["O", 0.2163, 0.3961, 0.8418], ["O", 0.4789, 0.8379, 0.7183], ["O", 0.4728, 0.3286, 0.7178], ["Hf", 0.1211, 0.7437, 0.8665], ["O", 0.7264, 0.0855, 0.7934], ["O", 0.9915, 0.3575, 0.7298], ["Zr", 0.6656, 0.9794, 0.693], ["O", 0.2795, 0.946, 0.8566], ["O", 0.5614, 0.8982, 0.9105], ["O", 0.1818, 0.3417, 0.6626], ["Hf", 0.6314, 0.449, 0.9273], ["Hf", 0.5027, 0.1876, 0.6953], ["O", 0.2397, 0.0306, 0.7955], ["O", 0.8636, 0.5078, 0.7196], ["O", 0.0116, 0.0089, 0.6621], ["Hf", 0.832, 0.3479, 0.8792], ["O", 0.4968, 0.5059, 0.6623], ["O", 0.3232, 0.6835, 0.6629], ["O", 0.1647, 0.8476, 0.6636], ["O", 0.3643, 0.549, 0.9069], ["O", 0.4936, 0.9995, 0.6645], ["Hf", 0.8659, 0.3424, 0.6941], ["O", 0.154, 0.6625, 0.9085], ["Zr", 0.5477, 0.4648, 0.7648], ["O", 0.671, 0.8463, 0.6623], ["O", 0.1595, 0.8463, 0.962], ["O", 0.5335, 0.6898, 0.7695], ["O", 0.6589, 0.6066, 0.731]]}, "structure_after_r2scan": {"lattice_angstrom": [[9.228, 5.328, 0.0], [-9.228, 5.328, 0.0], [0.0, 0.0, 43.816]], "sites_fractional": [["Si", 0.9975, 0.4982, 0.6258], ["Si", 0.162, 0.8336, 0.6257], ["Si", 0.9999, 0.0007, 0.6252], ["Si", 0.1672, 0.3346, 0.6256], ["Si", 0.3302, 0.6677, 0.6257], ["Si", 0.332, 0.1696, 0.6256], ["Si", 0.4994, 0.5029, 0.6253], ["Si", 0.666, 0.8331, 0.625], ["Si", 0.4973, 0.9984, 0.6258], ["Si", 0.6665, 0.3334, 0.6263], ["Si", 0.8301, 0.6657, 0.6252], ["Si", 0.8327, 0.1653, 0.6259], ["C", 0.1632, 0.6669, 0.6117], ["C", 0.3317, 0.0011, 0.6121], ["C", 0.1666, 0.1678, 0.611], ["C", 0.3324, 0.5023, 0.6112], ["C", 0.4984, 0.8336, 0.6114], ["C", 0.5002, 0.3344, 0.6119], ["C", 0.6654, 0.6673, 0.6109], ["C", 0.8332, 0.0005, 0.6113], ["C", 0.6652, 0.1656, 0.612], ["C", 0.8315, 0.499, 0.6115], ["C", 0.9974, 0.8328, 0.6111], ["C", 0.9989, 0.3322, 0.6117], ["Si", 0.1657, 0.6665, 0.5683], ["Si", 0.3331, 0.0002, 0.5684], ["Si", 0.1668, 0.1669, 0.5681], ["Si", 0.3331, 0.5006, 0.5682], ["Si", 0.4996, 0.8333, 0.5682], ["Si", 0.5001, 0.3334, 0.5683], ["Si", 0.6662, 0.6667, 0.568], ["Si", 0.8335, 0.0003, 0.5681], ["Si", 0.6663, 0.1663, 0.5684], ["Si", 0.8328, 0.4995, 0.5683], ["Si", 0.9995, 0.833, 0.5681], ["Si", 0.9997, 0.3328, 0.5683], ["C", 0.1667, 0.5, 0.5537], ["C", 0.3333, 0.8333, 0.5537], ["C", 0.1667, 1.0, 0.5537], ["C", 0.3333, 0.3333, 0.5537], ["C", 0.5, 0.6667, 0.5537], ["C", 0.5, 0.1667, 0.5537], ["C", 0.6667, 0.5, 0.5537], ["C", 0.8333, 0.8333, 0.5537], ["C", 0.6667, 1.0, 0.5537], ["C", 0.8333, 0.3333, 0.5537], ["C", 0.0, 0.6667, 0.5537], ["C", 0.0, 0.1667, 0.5537], ["Si", 0.1667, 0.5, 0.5105], ["Si", 0.3333, 0.8333, 0.5105], ["Si", 0.1667, 1.0, 0.5105], ["Si", 0.3333, 0.3333, 0.5105], ["Si", 0.5, 0.6667, 0.5105], ["Si", 0.5, 0.1667, 0.5105], ["Si", 0.6667, 0.5, 0.5105], ["Si", 0.8333, 0.8333, 0.5105], ["Si", 0.6667, 1.0, 0.5105], ["Si", 0.8333, 0.3333, 0.5105], ["Si", 0.0, 0.6667, 0.5105], ["Si", 0.0, 0.1667, 0.5105], ["C", 0.1667, 0.6667, 0.4961], ["C", 0.3333, 0.0, 0.4961], ["C", 0.1667, 0.1667, 0.4961], ["C", 0.3333, 0.5, 0.4961], ["C", 0.5, 0.8333, 0.4961], ["C", 0.5, 0.3333, 0.4961], ["C", 0.6667, 0.6667, 0.4961], ["C", 0.8333, 0.0, 0.4961], ["C", 0.6667, 0.1667, 0.4961], ["C", 0.8333, 0.5, 0.4961], ["C", 0.0, 0.8333, 0.4961], ["C", 0.0, 0.3333, 0.4961], ["Si", 0.1667, 0.6667, 0.453], ["Si", 0.3333, 0.0, 0.453], ["Si", 0.1667, 0.1667, 0.453], ["Si", 0.3333, 0.5, 0.453], ["Si", 0.5, 0.8333, 0.453], ["Si", 0.5, 0.3333, 0.453], ["Si", 0.6667, 0.6667, 0.453], ["Si", 0.8333, 0.0, 0.453], ["Si", 0.6667, 0.1667, 0.453], ["Si", 0.8333, 0.5, 0.453], ["Si", 0.0, 0.8333, 0.453], ["Si", 0.0, 0.3333, 0.453], ["C", 1.0, 0.5, 0.4388], ["C", 0.1667, 0.8333, 0.4388], ["C", 0.0, 0.0, 0.4388], ["C", 0.1667, 0.3333, 0.4388], ["C", 0.3333, 0.6667, 0.4388], ["C", 0.3333, 0.1667, 0.4388], ["C", 0.5, 0.5, 0.4388], ["C", 0.6667, 0.8333, 0.4388], ["C", 0.5, 1.0, 0.4388], ["C", 0.6667, 0.3333, 0.4388], ["C", 0.8333, 0.6667, 0.4388], ["C", 0.8333, 0.1667, 0.4388], ["Si", 1.0, 0.5, 0.3956], ["Si", 0.1667, 0.8333, 0.3956], ["Si", 0.0, 0.0, 0.3956], ["Si", 0.1667, 0.3333, 0.3956], ["Si", 0.3333, 0.6667, 0.3956], ["Si", 0.3333, 0.1667, 0.3956], ["Si", 0.5, 0.5, 0.3956], ["Si", 0.6667, 0.8333, 0.3956], ["Si", 0.5, 1.0, 0.3956], ["Si", 0.6667, 0.3333, 0.3956], ["Si", 0.8333, 0.6667, 0.3956], ["Si", 0.8333, 0.1667, 0.3956], ["C", 0.1667, 0.6667, 0.3812], ["C", 0.3333, 0.0, 0.3812], ["C", 0.1667, 0.1667, 0.3812], ["C", 0.3333, 0.5, 0.3812], ["C", 0.5, 0.8333, 0.3812], ["C", 0.5, 0.3333, 0.3812], ["C", 0.6667, 0.6667, 0.3812], ["C", 0.8333, 0.0, 0.3812], ["C", 0.6667, 0.1667, 0.3812], ["C", 0.8333, 0.5, 0.3812], ["C", 0.0, 0.8333, 0.3812], ["C", 0.0, 0.3333, 0.3812], ["H", 0.1667, 0.6667, 0.3568], ["H", 0.3333, 0.0, 0.3568], ["H", 0.1667, 0.1667, 0.3568], ["H", 0.3333, 0.5, 0.3568], ["H", 0.5, 0.8333, 0.3568], ["H", 0.5, 0.3333, 0.3568], ["H", 0.6667, 0.6667, 0.3568], ["H", 0.8333, 0.0, 0.3568], ["H", 0.6667, 0.1667, 0.3568], ["H", 0.8333, 0.5, 0.3568], ["H", 0.0, 0.8333, 0.3568], ["H", 0.0, 0.3333, 0.3568], ["Si", 0.0032, 0.4999, 0.0003], ["Si", 0.1676, 0.8356, 0.0003], ["Si", 0.0032, 0.0026, 0.9986], ["Si", 0.1648, 0.3317, 0.9991], ["Si", 0.3398, 0.6674, 0.9995], ["Si", 0.3349, 0.1675, 0.0006], ["Si", 0.5046, 0.4995, 0.9979], ["Si", 0.6693, 0.8329, 0.0009], ["Si", 0.4991, 0.9984, 0.0018], ["Si", 0.6661, 0.3308, 0.9992], ["Si", 0.8324, 0.6642, 0.0003], ["Si", 0.8301, 0.162, 0.9993], ["C", 0.1709, 0.6683, 0.0133], ["C", 0.3325, 0.9997, 0.015], ["C", 0.1678, 0.168, 0.0141], ["C", 0.3353, 0.4981, 0.0128], ["C", 0.5017, 0.8323, 0.0149], ["C", 0.502, 0.3341, 0.0138], ["C", 0.6673, 0.6649, 0.0143], ["C", 0.8361, 0.9999, 0.014], ["C", 0.6673, 0.1663, 0.0143], ["C", 0.835, 0.4982, 0.0138], ["C", 0.9996, 0.8334, 0.0136], ["C", 0.9985, 0.3314, 0.0136], ["Si", 0.1678, 0.6672, 0.0571], ["Si", 0.3327, 0.9997, 0.0577], ["Si", 0.1666, 0.167, 0.0572], ["Si", 0.3339, 0.4992, 0.0567], ["Si", 0.5, 0.8326, 0.0577], ["Si", 0.5003, 0.3338, 0.0571], ["Si", 0.6665, 0.6659, 0.0573], ["Si", 0.8341, 0.0, 0.0572], ["Si", 0.6671, 0.167, 0.0574], ["Si", 0.8334, 0.4992, 0.0572], ["Si", 0.9996, 0.8337, 0.0571], ["Si", 0.9992, 0.3326, 0.0571], ["C", 0.1667, 0.5, 0.0717], ["C", 0.3333, 0.8333, 0.0717], ["C", 0.1667, 1.0, 0.0717], ["C", 0.3333, 0.3333, 0.0717], ["C", 0.5, 0.6667, 0.0717], ["C", 0.5, 0.1667, 0.0717], ["C", 0.6667, 0.5, 0.0717], ["C", 0.8333, 0.8333, 0.0717], ["C", 0.6667, 1.0, 0.0717], ["C", 0.8333, 0.3333, 0.0717], ["C", 0.0, 0.6667, 0.0717], ["C", 0.0, 0.1667, 0.0717], ["Si", 0.1667, 0.5, 0.1149], ["Si", 0.3333, 0.8333, 0.1149], ["Si", 0.1667, 1.0, 0.1149], ["Si", 0.3333, 0.3333, 0.1149], ["Si", 0.5, 0.6667, 0.1149], ["Si", 0.5, 0.1667, 0.1149], ["Si", 0.6667, 0.5, 0.1149], ["Si", 0.8333, 0.8333, 0.1149], ["Si", 0.6667, 1.0, 0.1149], ["Si", 0.8333, 0.3333, 0.1149], ["Si", 0.0, 0.6667, 0.1149], ["Si", 0.0, 0.1667, 0.1149], ["C", 0.1667, 0.6667, 0.1293], ["C", 0.3333, 0.0, 0.1293], ["C", 0.1667, 0.1667, 0.1293], ["C", 0.3333, 0.5, 0.1293], ["C", 0.5, 0.8333, 0.1293], ["C", 0.5, 0.3333, 0.1293], ["C", 0.6667, 0.6667, 0.1293], ["C", 0.8333, 0.0, 0.1293], ["C", 0.6667, 0.1667, 0.1293], ["C", 0.8333, 0.5, 0.1293], ["C", 0.0, 0.8333, 0.1293], ["C", 0.0, 0.3333, 0.1293], ["Si", 0.1667, 0.6667, 0.1724], ["Si", 0.3333, 0.0, 0.1724], ["Si", 0.1667, 0.1667, 0.1724], ["Si", 0.3333, 0.5, 0.1724], ["Si", 0.5, 0.8333, 0.1724], ["Si", 0.5, 0.3333, 0.1724], ["Si", 0.6667, 0.6667, 0.1724], ["Si", 0.8333, 0.0, 0.1724], ["Si", 0.6667, 0.1667, 0.1724], ["Si", 0.8333, 0.5, 0.1724], ["Si", 0.0, 0.8333, 0.1724], ["Si", 0.0, 0.3333, 0.1724], ["C", 1.0, 0.5, 0.1866], ["C", 0.1667, 0.8333, 0.1866], ["C", 0.0, 0.0, 0.1866], ["C", 0.1667, 0.3333, 0.1866], ["C", 0.3333, 0.6667, 0.1866], ["C", 0.3333, 0.1667, 0.1866], ["C", 0.5, 0.5, 0.1866], ["C", 0.6667, 0.8333, 0.1866], ["C", 0.5, 1.0, 0.1866], ["C", 0.6667, 0.3333, 0.1866], ["C", 0.8333, 0.6667, 0.1866], ["C", 0.8333, 0.1667, 0.1866], ["Si", 1.0, 0.5, 0.2299], ["Si", 0.1667, 0.8333, 0.2299], ["Si", 0.0, 0.0, 0.2299], ["Si", 0.1667, 0.3333, 0.2299], ["Si", 0.3333, 0.6667, 0.2299], ["Si", 0.3333, 0.1667, 0.2299], ["Si", 0.5, 0.5, 0.2299], ["Si", 0.6667, 0.8333, 0.2299], ["Si", 0.5, 1.0, 0.2299], ["Si", 0.6667, 0.3333, 0.2299], ["Si", 0.8333, 0.6667, 0.2299], ["Si", 0.8333, 0.1667, 0.2299], ["C", 0.1667, 0.6667, 0.2443], ["C", 0.3333, 0.0, 0.2443], ["C", 0.1667, 0.1667, 0.2443], ["C", 0.3333, 0.5, 0.2443], ["C", 0.5, 0.8333, 0.2443], ["C", 0.5, 0.3333, 0.2443], ["C", 0.6667, 0.6667, 0.2443], ["C", 0.8333, 0.0, 0.2443], ["C", 0.6667, 0.1667, 0.2443], ["C", 0.8333, 0.5, 0.2443], ["C", 0.0, 0.8333, 0.2443], ["C", 0.0, 0.3333, 0.2443], ["H", 0.1667, 0.6667, 0.2687], ["H", 0.3333, 0.0, 0.2687], ["H", 0.1667, 0.1667, 0.2687], ["H", 0.3333, 0.5, 0.2687], ["H", 0.5, 0.8333, 0.2687], ["H", 0.5, 0.3333, 0.2687], ["H", 0.6667, 0.6667, 0.2687], ["H", 0.8333, 0.0, 0.2687], ["H", 0.6667, 0.1667, 0.2687], ["H", 0.8333, 0.5, 0.2687], ["H", 0.0, 0.8333, 0.2687], ["H", 0.0, 0.3333, 0.2687], ["Hf", 0.1364, 0.3082, 0.7512], ["O", 0.822, 0.6601, 0.6621], ["O", 0.8125, 0.1721, 0.9054], ["Zr", 0.2169, 0.1832, 0.8123], ["O", 0.6782, 0.6517, 0.9068], ["O", 0.8248, 0.1618, 0.6643], ["Zr", 0.8721, 0.0522, 0.8236], ["Zr", 0.3405, 0.3811, 0.6918], ["O", 0.0861, 0.3421, 0.9033], ["Hf", 0.134, 0.0084, 0.6957], ["O", 0.6601, 0.3287, 0.9617], ["O", 0.0047, 0.5056, 0.8598], ["O", 0.5229, 0.5071, 0.9599], ["O", 0.6274, 0.2459, 0.903], ["O", 0.7709, 0.9693, 0.7279], ["O", 0.0473, 0.0613, 0.8396], ["O", 0.9611, 0.6836, 0.7769], ["O", 0.6769, 0.3206, 0.8488], ["O", 0.3457, 0.2385, 0.8495], ["O", 0.5975, 0.3046, 0.777], ["Hf", 0.9717, 0.1471, 0.9288], ["O", 0.5092, 0.0765, 0.8289], ["O", 0.6666, 0.3228, 0.6644], ["O", 0.3509, 0.6591, 0.9614], ["O", 0.3222, 0.3384, 0.7768], ["Hf", 0.3264, 0.9115, 0.8119], ["Zr", 0.2932, 0.8022, 0.6933], ["Zr", 0.5431, 0.7113, 0.9299], ["O", 0.4607, 0.3457, 0.8988], ["Hf", 0.2752, 0.3408, 0.8835], ["O", 0.3073, 0.4835, 0.7269], ["Zr", 0.6111, 0.073, 0.9285], ["O", 0.4946, 0.9952, 0.9652], ["O", 0.8275, 0.8939, 0.7872], ["Hf", 0.845, 0.8048, 0.8818], ["O", 0.9407, 0.73, 0.8482], ["Hf", 0.8498, 0.7326, 0.8066], ["O", 0.0402, 0.8265, 0.9041], ["Hf", 0.214, 0.0229, 0.9322], ["O", 0.0239, 0.5157, 0.962], ["O", 0.4283, 0.8552, 0.7793], ["Hf", 0.994, 0.539, 0.7564], ["O", 0.3193, 0.0008, 0.71], ["Hf", 0.1875, 0.5096, 0.9325], ["O", 0.1621, 0.1883, 0.7184], ["Hf", 0.4603, 0.1593, 0.8692], ["Zr", 0.6601, 0.8974, 0.766], ["O", 0.1967, 0.6929, 0.826], ["O", 0.8211, 0.1475, 0.9617], ["O", 0.167, 0.509, 0.7766], ["O", 0.3344, 0.1777, 0.6644], ["Hf", 0.8237, 0.6612, 0.7062], ["Zr", 0.9897, 0.6622, 0.9357], ["O", 0.7693, 0.8482, 0.8441], ["Zr", 0.0786, 0.4463, 0.8234], ["O", 0.3821, 0.0401, 0.9096], ["O", 0.0189, 0.0185, 0.961], ["Hf", 0.6949, 0.2461, 0.8069], ["Zr", 0.3488, 0.6682, 0.754], ["O", 0.8321, 0.6502, 0.9627], ["O", 0.9869, 0.4828, 0.663], ["O", 0.8354, 0.5066, 0.9081], ["O", 0.6673, 0.5649, 0.8011], ["O", 0.1661, 0.1555, 0.9085], ["O", 0.88, 0.24, 0.841], ["O", 0.6658, 0.8272, 0.964], ["O", 0.6689, 0.1673, 0.7116], ["O", 0.8749, 0.9665, 0.9053], ["O", 0.147, 0.3333, 0.9614], ["O", 0.178, 0.679, 0.7295], ["O", 0.9015, 0.4045, 0.793], ["O", 0.3318, 0.1621, 0.9635], ["O", 0.9906, 0.8432, 0.7181], ["O", 0.0422, 0.2039, 0.7908], ["O", 0.209, 0.3824, 0.8418], ["O", 0.4757, 0.8306, 0.7183], ["O", 0.4703, 0.3218, 0.718], ["Hf", 0.1164, 0.7304, 0.8667], ["O", 0.7198, 0.073, 0.793], ["O", 0.987, 0.348, 0.7296], ["Zr", 0.6633, 0.9741, 0.6927], ["O", 0.2755, 0.9318, 0.8568], ["O", 0.5532, 0.8811, 0.9101], ["O", 0.1791, 0.3382, 0.6626], ["Hf", 0.6274, 0.4381, 0.9273], ["Hf", 0.5005, 0.1818, 0.6952], ["O", 0.2355, 0.0186, 0.7961], ["O", 0.8602, 0.5014, 0.7195], ["O", 0.0101, 0.0041, 0.6622], ["Hf", 0.8276, 0.3344, 0.8792], ["O", 0.4944, 0.5018, 0.6625], ["O", 0.3222, 0.6796, 0.6629], ["O", 0.1632, 0.8431, 0.6636], ["O", 0.3597, 0.5366, 0.9074], ["O", 0.492, 0.9949, 0.6646], ["Hf", 0.8632, 0.337, 0.6936], ["O", 0.1494, 0.6516, 0.9086], ["Zr", 0.5425, 0.4553, 0.7648], ["O", 0.6683, 0.8416, 0.6623], ["O", 0.1563, 0.8396, 0.9621], ["O", 0.5258, 0.676, 0.7694], ["O", 0.6579, 0.5986, 0.7316]]}, "definitions": "The barrier for holes is the channel's valence edge less the insulator's, and that for electrons is the insulator's conduction edge less the channel's. By our own rule, the glass's valence edge passes over one filled level for every 20 anions, which in oxides usually puts it 0.2 to 0.7 eV under the highest, and with nitrogen can put it further. Its conduction edge passes over up to as many empty levels that are spread over fewer than ten atoms.", "run_times": ["r²SCAN and HSE06 on the channel's crystal (8 atoms): 8 s on 16 vCPUs (Intel Xeon).", "melt, quench and vibrations of the glass with PET-MAD, 6 runs (99 atoms): 1,323 to 3,395 s each on 4 vCPUs (AMD EPYC, Intel Xeon).", "r²SCAN relaxation of the glass in the DFT code, 6 runs (99 atoms): 97 to 280 s each on 16 vCPUs (AMD EPYC, Intel Xeon).", "levels of the glass in the DFT code, once with HSE06 and twice with dielectric-dependent PBE0, 6 runs (99 atoms): 339 to 911 s each on 16 vCPUs (AMD EPYC, Intel Xeon).", "melt and quench of the insulator on the channel with PET-MAD, 10 runs (270 atoms): 706 to 2,338 s each on 16 vCPUs (AMD EPYC, Intel Xeon).", "r²SCAN relaxation of the stack in the DFT code, 10 runs (366 atoms): 215 to 580 s each on 16 vCPUs (AMD EPYC, Intel Xeon)."]}